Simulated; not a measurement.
{"formula": "Gd5Y3O12", "space_group": "I2_12_12_1", "property": "infrared spectrum", "method": {"name": "r²SCAN, from the harmonic vibrations at Γ and the Born charges, with those charges from Berry phases, and with the electronic permittivity in HSE06", "program": "dft", "known_error": "In our tests of r²SCAN on 200 measured infrared and Raman lines of 41 crystals, half of the frequencies were within 1.6% and nine in ten within 7%, soft ones worst, but no intensity was compared with a measurement; none of those tests was on a magnet."}, "notes": ["In our tests HSE06's electronic permittivity was 5% below the measured one in MnO, and 7 to 25% below PBEsol+U's in four oxides.", "By symmetry, the optical modes are 27A, seen in Raman spectra alone; and 30B1 + 30B2 + 30B3, seen in both Raman and infrared spectra.", "Only a few kinds of bond are examined in naming a mode's motion, so it may also stretch others.", "The lines are at their harmonic, transverse frequencies. Stability away from Γ wasn't calculated. Intensities are areas, averaged over directions and for a mole of the formula as it's written. A relative one has the largest as 100, and is null where symmetry forbids the line. Brackets give the direction of the field that is absorbed. Only the main shares of the kinetic energy are given.", "The remaining notes are on the crystal's structure and ground state.", "The gap in r²SCAN is typically 20 to 30% too narrow, by our tests.", "r²SCAN can choose the wrong magnetic order, or give one to a crystal that really has none."], "caution": "Some of these results are doubtful; see the notes after them.", "values": {"infrared_active_lines": 90, "strongest_line_cm-1": 275, "its_intensity_km_per_mol": 2009, "total_intensity_km_per_mol": 16686, "highest_polar_longitudinal_frequency_cm-1": 608, "lines": [{"frequency_cm-1": 95, "symmetry": "B3 (∥ a)", "relative_intensity": 0, "raman_active": true, "kinetic_energy": "Gd 94%"}, {"frequency_cm-1": 96, "symmetry": "B1 (∥ c)", "relative_intensity": 0, "raman_active": true, "kinetic_energy": "Gd 84%"}, {"frequency_cm-1": 96, "symmetry": "B2 (∥ b)", "relative_intensity": 0, "raman_active": true, "kinetic_energy": "Gd 92%"}, {"frequency_cm-1": 98, "symmetry": "B3 (∥ a)", "relative_intensity": 0, "raman_active": true, "kinetic_energy": "Gd 69%, Y 24%"}, {"frequency_cm-1": 98, "symmetry": "B2 (∥ b)", "relative_intensity": 0, "raman_active": true, "kinetic_energy": "Gd 71%, Y 22%"}, {"frequency_cm-1": 100, "symmetry": "A", "relative_intensity": null, "raman_active": true, "kinetic_energy": "Gd 49%, Y 45%"}, {"frequency_cm-1": 103, "symmetry": "B1 (∥ c)", "relative_intensity": 0, "raman_active": true, "kinetic_energy": "Gd 86%"}, {"frequency_cm-1": 103, "symmetry": "B3 (∥ a)", "relative_intensity": 0, "raman_active": true, "kinetic_energy": "Gd 87%"}, {"frequency_cm-1": 103, "symmetry": "B2 (∥ b)", "relative_intensity": 0, "raman_active": true, "kinetic_energy": "Gd 85%"}, {"frequency_cm-1": 104, "symmetry": "A", "relative_intensity": null, "raman_active": true, "kinetic_energy": "Gd 74%, Y 21%"}, {"frequency_cm-1": 109, "symmetry": "A", "relative_intensity": null, "raman_active": true, "kinetic_energy": "Gd 65%, Y 29%"}, {"frequency_cm-1": 114, "symmetry": "B1 (∥ c)", "relative_intensity": 0, "raman_active": true, "kinetic_energy": "Y 52%, Gd 39%"}, {"frequency_cm-1": 123, "symmetry": "A", "relative_intensity": null, "raman_active": true, "kinetic_energy": "Gd 81%"}, {"frequency_cm-1": 130, "symmetry": "B1 (∥ c)", "relative_intensity": 0, "raman_active": true, "kinetic_energy": "Gd 97%"}, {"frequency_cm-1": 130, "symmetry": "B3 (∥ a)", "relative_intensity": 0, "raman_active": true, "kinetic_energy": "Gd 81%"}, {"frequency_cm-1": 131, "symmetry": "B1 (∥ c)", "relative_intensity": 0, "raman_active": true, "kinetic_energy": "Gd 76%, Y 20%"}, {"frequency_cm-1": 131, "symmetry": "B2 (∥ b)", "relative_intensity": 0, "raman_active": true, "kinetic_energy": "Gd 94%"}, {"frequency_cm-1": 134, "symmetry": "B1 (∥ c)", "relative_intensity": 0, "raman_active": true, "kinetic_energy": "Gd 94%"}, {"frequency_cm-1": 134, "symmetry": "B3 (∥ a)", "relative_intensity": 0, "raman_active": true, "kinetic_energy": "Gd 96%"}, {"frequency_cm-1": 139, "symmetry": "B2 (∥ b)", "relative_intensity": 0, "raman_active": true, "kinetic_energy": "Gd 71%, Y 25%"}, {"frequency_cm-1": 141, "symmetry": "B3 (∥ a)", "relative_intensity": 0, "raman_active": true, "kinetic_energy": "Gd 72%, Y 25%"}, {"frequency_cm-1": 144, "symmetry": "B3 (∥ a)", "relative_intensity": 0, "raman_active": true, "kinetic_energy": "Gd 53%, Y 46%"}, {"frequency_cm-1": 145, "symmetry": "B2 (∥ b)", "relative_intensity": 0, "raman_active": true, "kinetic_energy": "Y 63%, Gd 35%"}, {"frequency_cm-1": 145, "symmetry": "A", "relative_intensity": null, "raman_active": true, "kinetic_energy": "Gd 95%"}, {"frequency_cm-1": 152, "symmetry": "B1 (∥ c)", "relative_intensity": 0, "raman_active": true, "kinetic_energy": "Y 63%, Gd 34%"}, {"frequency_cm-1": 161, "symmetry": "A", "relative_intensity": null, "raman_active": true, "kinetic_energy": "Gd 47%, Y 46%"}, {"frequency_cm-1": 162, "symmetry": "B2 (∥ b)", "relative_intensity": 0, "raman_active": true, "kinetic_energy": "Y 69%, Gd 25%"}, {"frequency_cm-1": 168, "symmetry": "B3 (∥ a)", "relative_intensity": 0, "raman_active": true, "kinetic_energy": "Y 59%, Gd 35%"}, {"frequency_cm-1": 168, "symmetry": "B1 (∥ c)", "relative_intensity": 0, "raman_active": true, "kinetic_energy": "Y 53%, Gd 42%"}, {"frequency_cm-1": 172, "symmetry": "B2 (∥ b)", "relative_intensity": 0, "raman_active": true, "kinetic_energy": "Gd 54%, Y 41%"}, {"frequency_cm-1": 178, "symmetry": "B2 (∥ b)", "relative_intensity": 0, "raman_active": true, "kinetic_energy": "Gd 82%"}, {"frequency_cm-1": 183, "symmetry": "B3 (∥ a)", "relative_intensity": 0, "raman_active": true, "kinetic_energy": "Gd 96%"}, {"frequency_cm-1": 188, "symmetry": "B1 (∥ c)", "relative_intensity": 0, "raman_active": true, "kinetic_energy": "Gd 59%, Y 33%"}, {"frequency_cm-1": 190, "symmetry": "B3 (∥ a)", "relative_intensity": 1, "raman_active": true, "kinetic_energy": "Gd 56%, Y 36%"}, {"frequency_cm-1": 197, "symmetry": "A", "relative_intensity": null, "raman_active": true, "kinetic_energy": "Y 58%, Gd 35%"}, {"frequency_cm-1": 201, "symmetry": "B1 (∥ c)", "relative_intensity": 0, "raman_active": true, "kinetic_energy": "Y 53%, Gd 42%"}, {"frequency_cm-1": 204, "symmetry": "B2 (∥ b)", "relative_intensity": 0, "raman_active": true, "kinetic_energy": "Y 54%, Gd 37%"}, {"frequency_cm-1": 211, "symmetry": "B3 (∥ a)", "relative_intensity": 1, "raman_active": true, "kinetic_energy": "Y 63%, Gd 24%"}, {"frequency_cm-1": 214, "symmetry": "B2 (∥ b)", "relative_intensity": 0, "raman_active": true, "kinetic_energy": "Y 63%, Gd 25%"}, {"frequency_cm-1": 215, "symmetry": "A", "relative_intensity": null, "raman_active": true, "kinetic_energy": "Y 69%, Gd 22%"}, {"frequency_cm-1": 223, "symmetry": "A", "relative_intensity": null, "raman_active": true, "kinetic_energy": "Y 82%"}, {"frequency_cm-1": 225, "symmetry": "B1 (∥ c)", "relative_intensity": 1, "raman_active": true, "kinetic_energy": "Y 79%, O 15%"}, {"frequency_cm-1": 249, "symmetry": "B1 (∥ c)", "relative_intensity": 15, "raman_active": true, "kinetic_energy": "Gd 46%, Y 39%"}, {"frequency_cm-1": 254, "symmetry": "B3 (∥ a)", "relative_intensity": 0, "raman_active": true, "kinetic_energy": "Y 60%, Gd 36%"}, {"frequency_cm-1": 257, "symmetry": "B2 (∥ b)", "relative_intensity": 2, "raman_active": true, "kinetic_energy": "Y 63%, Gd 31%"}, {"frequency_cm-1": 275, "symmetry": "B3 (∥ a)", "relative_intensity": 93, "raman_active": true, "kinetic_energy": "O 86%", "motion": "stretches Gd–O and Y–O"}, {"frequency_cm-1": 275, "symmetry": "B1 (∥ c)", "relative_intensity": 84, "raman_active": true, "kinetic_energy": "O 77%, Y 20%", "motion": "stretches Y–O"}, {"frequency_cm-1": 275, "symmetry": "B2 (∥ b)", "relative_intensity": 100, "raman_active": true, "kinetic_energy": "O 83%", "motion": "stretches Y–O and Gd–O"}, {"frequency_cm-1": 294, "symmetry": "A", "relative_intensity": null, "raman_active": true, "kinetic_energy": "O 95%", "motion": "stretches Y–O"}, {"frequency_cm-1": 297, "symmetry": "B3 (∥ a)", "relative_intensity": 40, "raman_active": true, "kinetic_energy": "O 86%", "motion": "stretches Gd–O and Y–O"}, {"frequency_cm-1": 300, "symmetry": "B3 (∥ a)", "relative_intensity": 0, "raman_active": true, "kinetic_energy": "O 97%", "motion": "stretches Gd–O"}, {"frequency_cm-1": 300, "symmetry": "B1 (∥ c)", "relative_intensity": 22, "raman_active": true, "kinetic_energy": "O 90%", "motion": "stretches Gd–O"}, {"frequency_cm-1": 301, "symmetry": "B2 (∥ b)", "relative_intensity": 26, "raman_active": true, "kinetic_energy": "O 88%", "motion": "stretches Gd–O"}, {"frequency_cm-1": 303, "symmetry": "B1 (∥ c)", "relative_intensity": 12, "raman_active": true, "kinetic_energy": "O 92%", "motion": "stretches Gd–O"}, {"frequency_cm-1": 305, "symmetry": "B2 (∥ b)", "relative_intensity": 17, "raman_active": true, "kinetic_energy": "O 90%", "motion": "stretches Gd–O"}, {"frequency_cm-1": 308, "symmetry": "B1 (∥ c)", "relative_intensity": 0, "raman_active": true, "kinetic_energy": "O 97%", "motion": "stretches Gd–O"}, {"frequency_cm-1": 309, "symmetry": "B3 (∥ a)", "relative_intensity": 0, "raman_active": true, "kinetic_energy": "O 97%", "motion": "stretches Gd–O"}, {"frequency_cm-1": 310, "symmetry": "B2 (∥ b)", "relative_intensity": 0, "raman_active": true, "kinetic_energy": "O 96%", "motion": "stretches Gd–O"}, {"frequency_cm-1": 311, "symmetry": "B1 (∥ c)", "relative_intensity": 25, "raman_active": true, "kinetic_energy": "O 91%", "motion": "stretches Gd–O and Y–O"}, {"frequency_cm-1": 312, "symmetry": "B2 (∥ b)", "relative_intensity": 29, "raman_active": true, "kinetic_energy": "O 94%", "motion": "stretches Gd–O and Y–O"}, {"frequency_cm-1": 314, "symmetry": "A", "relative_intensity": null, "raman_active": true, "kinetic_energy": "O 98%"}, {"frequency_cm-1": 314, "symmetry": "B3 (∥ a)", "relative_intensity": 34, "raman_active": true, "kinetic_energy": "O 93%", "motion": "stretches Gd–O and Y–O"}, {"frequency_cm-1": 316, "symmetry": "A", "relative_intensity": null, "raman_active": true, "kinetic_energy": "O 99%", "motion": "stretches Gd–O"}, {"frequency_cm-1": 328, "symmetry": "B3 (∥ a)", "relative_intensity": 4, "raman_active": true, "kinetic_energy": "O 97%", "motion": "stretches Gd–O"}, {"frequency_cm-1": 331, "symmetry": "B2 (∥ b)", "relative_intensity": 2, "raman_active": true, "kinetic_energy": "O 97%", "motion": "stretches Gd–O and Y–O"}, {"frequency_cm-1": 331, "symmetry": "B1 (∥ c)", "relative_intensity": 0, "raman_active": true, "kinetic_energy": "O 97%", "motion": "stretches Y–O and Gd–O"}, {"frequency_cm-1": 334, "symmetry": "B3 (∥ a)", "relative_intensity": 3, "raman_active": true, "kinetic_energy": "O 98%", "motion": "stretches Gd–O"}, {"frequency_cm-1": 335, "symmetry": "B1 (∥ c)", "relative_intensity": 4, "raman_active": true, "kinetic_energy": "O 97%", "motion": "stretches Gd–O"}, {"frequency_cm-1": 335, "symmetry": "A", "relative_intensity": null, "raman_active": true, "kinetic_energy": "O 96%", "motion": "stretches Gd–O and Y–O"}, {"frequency_cm-1": 336, "symmetry": "B2 (∥ b)", "relative_intensity": 2, "raman_active": true, "kinetic_energy": "O 98%", "motion": "stretches Gd–O"}, {"frequency_cm-1": 337, "symmetry": "A", "relative_intensity": null, "raman_active": true, "kinetic_energy": "O 96%", "motion": "stretches Gd–O"}, {"frequency_cm-1": 341, "symmetry": "B3 (∥ a)", "relative_intensity": 82, "raman_active": true, "kinetic_energy": "O 92%", "motion": "stretches Y–O"}, {"frequency_cm-1": 342, "symmetry": "B2 (∥ b)", "relative_intensity": 80, "raman_active": true, "kinetic_energy": "O 92%", "motion": "stretches Y–O"}, {"frequency_cm-1": 343, "symmetry": "B1 (∥ c)", "relative_intensity": 98, "raman_active": true, "kinetic_energy": "O 91%", "motion": "stretches Y–O"}, {"frequency_cm-1": 345, "symmetry": "A", "relative_intensity": null, "raman_active": true, "kinetic_energy": "O 96%", "motion": "stretches Gd–O"}, {"frequency_cm-1": 358, "symmetry": "B1 (∥ c)", "relative_intensity": 0, "raman_active": true, "kinetic_energy": "O 95%", "motion": "stretches Gd–O"}, {"frequency_cm-1": 360, "symmetry": "B3 (∥ a)", "relative_intensity": 0, "raman_active": true, "kinetic_energy": "O 95%", "motion": "stretches Gd–O"}, {"frequency_cm-1": 361, "symmetry": "A", "relative_intensity": null, "raman_active": true, "kinetic_energy": "O 95%", "motion": "stretches Y–O and Gd–O"}, {"frequency_cm-1": 362, "symmetry": "B2 (∥ b)", "relative_intensity": 0, "raman_active": true, "kinetic_energy": "O 94%", "motion": "stretches Gd–O and Y–O"}, {"frequency_cm-1": 363, "symmetry": "A", "relative_intensity": null, "raman_active": true, "kinetic_energy": "O 97%", "motion": "stretches Gd–O and Y–O"}, {"frequency_cm-1": 372, "symmetry": "B2 (∥ b)", "relative_intensity": 0, "raman_active": true, "kinetic_energy": "O 97%", "motion": "stretches Gd–O"}, {"frequency_cm-1": 373, "symmetry": "B3 (∥ a)", "relative_intensity": 0, "raman_active": true, "kinetic_energy": "O 98%", "motion": "stretches Gd–O"}, {"frequency_cm-1": 374, "symmetry": "A", "relative_intensity": null, "raman_active": true, "kinetic_energy": "O 94%", "motion": "stretches Y–O"}, {"frequency_cm-1": 375, "symmetry": "B1 (∥ c)", "relative_intensity": 0, "raman_active": true, "kinetic_energy": "O 96%", "motion": "stretches Gd–O and Y–O"}, {"frequency_cm-1": 381, "symmetry": "A", "relative_intensity": null, "raman_active": true, "kinetic_energy": "O 93%", "motion": "stretches Y–O and Gd–O"}, {"frequency_cm-1": 390, "symmetry": "B2 (∥ b)", "relative_intensity": 4, "raman_active": true, "kinetic_energy": "O 99%"}, {"frequency_cm-1": 390, "symmetry": "B1 (∥ c)", "relative_intensity": 3, "raman_active": true, "kinetic_energy": "O 98%", "motion": "stretches Gd–O"}, {"frequency_cm-1": 391, "symmetry": "B3 (∥ a)", "relative_intensity": 4, "raman_active": true, "kinetic_energy": "O 99%", "motion": "stretches Gd–O"}, {"frequency_cm-1": 400, "symmetry": "A", "relative_intensity": null, "raman_active": true, "kinetic_energy": "O 98%", "motion": "stretches Gd–O"}, {"frequency_cm-1": 413, "symmetry": "B2 (∥ b)", "relative_intensity": 0, "raman_active": true, "kinetic_energy": "O 98%", "motion": "stretches Gd–O and Y–O"}, {"frequency_cm-1": 413, "symmetry": "B3 (∥ a)", "relative_intensity": 0, "raman_active": true, "kinetic_energy": "O 97%", "motion": "stretches Gd–O and Y–O"}, {"frequency_cm-1": 414, "symmetry": "B1 (∥ c)", "relative_intensity": 0, "raman_active": true, "kinetic_energy": "O 98%", "motion": "stretches Gd–O"}, {"frequency_cm-1": 417, "symmetry": "A", "relative_intensity": null, "raman_active": true, "kinetic_energy": "O 97%", "motion": "stretches Gd–O"}, {"frequency_cm-1": 432, "symmetry": "B2 (∥ b)", "relative_intensity": 3, "raman_active": true, "kinetic_energy": "O 98%", "motion": "stretches Gd–O"}, {"frequency_cm-1": 433, "symmetry": "B1 (∥ c)", "relative_intensity": 2, "raman_active": true, "kinetic_energy": "O 98%", "motion": "stretches Y–O and Gd–O"}, {"frequency_cm-1": 436, "symmetry": "B3 (∥ a)", "relative_intensity": 3, "raman_active": true, "kinetic_energy": "O 98%", "motion": "stretches Gd–O"}, {"frequency_cm-1": 442, "symmetry": "B2 (∥ b)", "relative_intensity": 0, "raman_active": true, "kinetic_energy": "O 99%", "motion": "stretches Y–O and Gd–O"}, {"frequency_cm-1": 443, "symmetry": "B1 (∥ c)", "relative_intensity": 0, "raman_active": true, "kinetic_energy": "O 99%", "motion": "stretches Gd–O"}, {"frequency_cm-1": 443, "symmetry": "B3 (∥ a)", "relative_intensity": 0, "raman_active": true, "kinetic_energy": "O 99%", "motion": "stretches Gd–O"}, {"frequency_cm-1": 457, "symmetry": "B2 (∥ b)", "relative_intensity": 0, "raman_active": true, "kinetic_energy": "O 99%", "motion": "stretches Gd–O"}, {"frequency_cm-1": 457, "symmetry": "B3 (∥ a)", "relative_intensity": 0, "raman_active": true, "kinetic_energy": "O 99%", "motion": "stretches Gd–O and Y–O"}, {"frequency_cm-1": 459, "symmetry": "B1 (∥ c)", "relative_intensity": 0, "raman_active": true, "kinetic_energy": "O 99%", "motion": "stretches Gd–O"}, {"frequency_cm-1": 498, "symmetry": "A", "relative_intensity": null, "raman_active": true, "kinetic_energy": "O 96%", "motion": "stretches Gd–O"}, {"frequency_cm-1": 510, "symmetry": "B2 (∥ b)", "relative_intensity": 0, "raman_active": true, "kinetic_energy": "O 97%"}, {"frequency_cm-1": 512, "symmetry": "B3 (∥ a)", "relative_intensity": 0, "raman_active": true, "kinetic_energy": "O 97%", "motion": "stretches Y–O and Gd–O"}, {"frequency_cm-1": 513, "symmetry": "B1 (∥ c)", "relative_intensity": 0, "raman_active": true, "kinetic_energy": "O 97%", "motion": "stretches Y–O and Gd–O"}, {"frequency_cm-1": 541, "symmetry": "B3 (∥ a)", "relative_intensity": 7, "raman_active": true, "kinetic_energy": "O 96%", "motion": "stretches Gd–O and Y–O"}, {"frequency_cm-1": 543, "symmetry": "B2 (∥ b)", "relative_intensity": 9, "raman_active": true, "kinetic_energy": "O 96%", "motion": "stretches Gd–O"}, {"frequency_cm-1": 544, "symmetry": "B1 (∥ c)", "relative_intensity": 7, "raman_active": true, "kinetic_energy": "O 95%", "motion": "stretches Gd–O"}, {"frequency_cm-1": 549, "symmetry": "A", "relative_intensity": null, "raman_active": true, "kinetic_energy": "O 100%", "motion": "stretches Y–O"}, {"frequency_cm-1": 556, "symmetry": "A", "relative_intensity": null, "raman_active": true, "kinetic_energy": "O 100%", "motion": "stretches Gd–O"}, {"frequency_cm-1": 558, "symmetry": "A", "relative_intensity": null, "raman_active": true, "kinetic_energy": "O 100%", "motion": "stretches Gd–O"}, {"frequency_cm-1": 570, "symmetry": "A", "relative_intensity": null, "raman_active": true, "kinetic_energy": "O 96%", "motion": "stretches Gd–O"}, {"frequency_cm-1": 572, "symmetry": "A", "relative_intensity": null, "raman_active": true, "kinetic_energy": "O 96%", "motion": "stretches Gd–O"}, {"frequency_cm-1": 573, "symmetry": "B3 (∥ a)", "relative_intensity": 0, "raman_active": true, "kinetic_energy": "O 97%", "motion": "stretches Y–O and Gd–O"}, {"frequency_cm-1": 575, "symmetry": "B1 (∥ c)", "relative_intensity": 0, "raman_active": true, "kinetic_energy": "O 97%", "motion": "stretches Gd–O"}, {"frequency_cm-1": 575, "symmetry": "B2 (∥ b)", "relative_intensity": 0, "raman_active": true, "kinetic_energy": "O 97%", "motion": "stretches Gd–O"}]}, "structure": {"cell": {"a": 10.723, "b": 10.728, "c": 10.736}, "sites": [["Gd", "4a", 0.0322, 0, 0.25], ["Gd", "4b", 0.25, 0.4686, 0], ["Gd", "4b", 0.25, 0.9676, 0], ["Gd", "4c", 0, 0.25, 0.0316], ["Gd", "4c", 0, 0.25, 0.5331], ["Y", "4a", 0.5329, 0, 0.25], ["Y", "8d", 0.2488, 0.2498, 0.7507], ["O", "8d", 0.1088, 0.3497, 0.8779], ["O", "8d", 0.1113, 0.1528, 0.3788], ["O", "8d", 0.1195, 0.1092, 0.6536], ["O", "8d", 0.1216, 0.3893, 0.1522], ["O", "8d", 0.1518, 0.3792, 0.6122], ["O", "8d", 0.1525, 0.1214, 0.1103]], "relaxed_in": "r²SCAN", "starting_structure": "a calculated one from the Materials Project"}, "ground_state": {"method": "r²SCAN", "program": "dft", "energy_above_hull_meV_per_atom": 0, "magnetic_order": "ferrimagnetic", "kind_of_order_is_decided_in_this_method": false}, "notes_on_the_results": {"notes": ["The second strongest line, at 343 cm⁻¹, is 98% as strong as the strongest, so a small error could make them change places.", "The Born charges, as means over directions and each element's atoms, are 3.74 for Gd, 3.77 for Y and −2.50 for O. A line's dipole needn't follow from the mean Born charges, since their principal values run from 2.88 to 4.31 for Y.", "The remaining notes are on the crystal's structure and ground state.", "The magnetic order is undecided, since the lowest states are too close to rank with confidence."]}, "run_times": {"this_property": ["r²SCAN finite-difference Γ-point phonons with their ground state (40 atoms, 3×3×3 k-mesh, spin-polarised): 48 min on 16 vCPUs (AMD EPYC).", "r²SCAN single point with Berry-phase polarisation, 61 runs (40 atoms, 3×3×3 k-mesh, spin-polarised): 5.0 to 11 min each on 16 vCPUs (AMD EPYC), summing to 7.2 h.", "HSE06 single point (40 atoms, 4 k-points, spin-polarised): 2.0 min on 16 vCPUs (AMD EPYC).", "HSE06 DFPT permittivity and Born charges with their ground state (40 atoms, 4 k-points, spin-polarised): 20 min on 32 vCPUs (AMD EPYC).", "Together these used 139 vCPU-hours."]}}